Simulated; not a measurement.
{"formula": "Sc6CrRu5", "space_group": "Cmmm", "property": "orbital make-up of the electronic states", "method": {"name": "r²SCAN, with Löwdin's projections of the states", "program": "our DFT code", "known_error": "In our tests on 61 crystals, our DFT code and VASP agreed within 0.05 eV on a centre and 1 point on a share nine times in ten, but another choice of orbitals often changes a share by 10 to 60% of itself, and typically moves a centre by 0.1 eV, or by 0.3 for an early metal's d and 0.7 for a metal's p."}, "notes": ["Our DFT code projects the states on free atoms' orbitals, made orthogonal by Löwdin's method, and our own script averages over energy, so counts and shares are approximate.", "A shell's centre is the mean energy of the middle 80% of its filled states, over all its element's atoms, and its marks are the means around their 10% and 90% points. Its count includes its share of the bonds, so a formally empty shell has one too.", "Energies are from the Fermi level, and states are counted down to −12 eV, or −17 for Sc 3d and Cr 3d. A shell may have gaps between its marks, so its centre is a mean and needn't be a level. Weight in a distant band can pull a mark far out, and the centre too.", "Densities of states are of both spins, and are converged to about 5%, except beside narrow peaks and in dips. Those at the Fermi level are averaged over about 0.1 eV, so beside a steep edge they take in its tail.", "The rest of the states lies in shells that aren't named, such as most elements' outer s, or in no orbital, as between the atoms. Most metals' empty p shells aren't projected on, so their neighbours' counts and shares take in part of that weight.", "The d shell of Sc is wide enough to take in part of the neighbours' states, so its weight in the filled states and at the Fermi level can be too high.", "The remaining notes are on the crystal's structure and ground state.", "r²SCAN puts the magnetic metals Cr, Fe and Co too low in energy beside many of their compounds, so one that has been made can seem unstable, most of all where that element is among its competing phases.", "r²SCAN can give a metal moments that are too large, or that the real one lacks, and can choose the wrong order."], "values": {"filled_shells": {"Sc 3d": {"electrons_per_atom": 1.8, "centre_eV": -1.82, "lower_mark_eV": -3.2, "upper_mark_eV": -0.4}, "Cr 3d": {"electrons_per_atom": 4.9, "centre_eV": -2.0, "lower_mark_eV": -3.0, "upper_mark_eV": -0.9}, "Ru 4d": {"electrons_per_atom": 7.6, "centre_eV": -1.73, "lower_mark_eV": -3.0, "upper_mark_eV": -0.6}}, "states_at_the_fermi_level_per_eV_per_atom": 0.51, "mean_states_per_eV_per_atom_in_ranges_from_the_fermi_level": {"−1.5 to 0 eV": 1.36, "−0.3 to 0 eV": 0.57, "0 to 0.3 eV": 0.5, "0 to 1.5 eV": 0.36}, "shares_at_the_fermi_level_percent": {"Sc 3d": 43, "Ru 4d": 26, "Cr 3d": 3, "the rest": 28}, "states_at_the_fermi_level_per_eV_per_atom_of_its_element": {"Sc 3d": 0.44, "Cr 3d": 0.2, "Ru 4d": 0.31}}, "structure": {"cell": {"a": 4.536, "b": 13.659, "c": 6.464}, "sites": [["Sc", "4k", 0, 0, 0.263], ["Sc", "8n", 0, 0.3287, 0.2554], ["Cr", "2b", 0.5, 0, 0], ["Ru", "2c", 0.5, 0, 0.5], ["Ru", "4i", 0, 0.1616, 0], ["Ru", "4j", 0, 0.1666, 0.5]], "relaxed_in": "r²SCAN", "starting_structure": "a calculated one from the Alexandria database"}, "ground_state": {"method": "r²SCAN", "program": "our DFT code", "energy_above_hull_meV_per_atom": 16, "magnetic_order": "antiferromagnetic"}, "notes_on_the_results": {"notes": ["Within 1.5 eV of the Fermi level the density of states, per eV and atom and averaged over about 0.1 eV, is highest (1.91) at −1.15 eV. Within 1.5 eV of the Fermi level it is lowest (0.15) at +1.00 eV."]}, "run_times": {"this_property": ["Our DFT code, r²SCAN single point with density of states (24 atoms, 192 k-points, 1,125-point k-mesh for the density of states, spin-polarised): 2.6 min on 16 vCPUs (AMD EPYC)."]}}